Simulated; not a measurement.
{"formula": "Cu2Al2SeS3", "space_group": "C2", "property": "surface energy and band edges", "of": {"face": "(0 0 1)", "terminations": ["S, with Al at 0.60 Å beneath it as cut", "Cu, with Se at 0.64 Å beneath it as cut"]}, "method": {"name": "r²SCAN on a slab, with HSE06 for the band edges that are marked so", "program": "dft", "known_error": "In our tests on ten faces, ionisation energies were on average 0.4 eV off in HSE06 and 0.8 in r²SCAN, and up to 1.1 and 1.7 too low (MgO), and seven faces' affinities 0.3 and 0.4 eV off on average, and up to 0.9 and 1.2; the surface energy is untested."}, "notes": ["The band edges are the crystal's own, and leave out the face's states in the gap, which either side may hold.", "The cut breaks 9.4 Cu–S (2.30 to 2.31 Å) and 3.1 Al–Se (2.38 Å) bonds per nm², for the two new faces together.", "The slab's two sides differ, so its energy and stress are their means, and any pair of numbers is in the order of the terminations.", "The slab is bare and stoichiometric. A learned potential (PET-OMat) chose its cut and starting positions, from which r²SCAN relaxed it, with its middle held. A reconstruction may have been missed.", "The remaining notes are on the crystal's structure and ground state.", "r²SCAN puts Cu's and Ag's filled d levels too high, so such a compound's gap is typically 0.6 to 1.1 eV too narrow, and can close."], "caution": "Some of these results are doubtful; see the notes after them.", "structure": {"cell": {"a": 11.871, "b": 5.365, "c": 5.369, "beta": 116.57}, "sites": [["Cu", "4c", 0.1321, 0, 0.8676], ["Al", "4c", 0.1274, 0.5205, 0.3839], ["Se", "2a", 0, 0.2625, 0], ["S", "2b", 0, 0.7578, 0.5], ["S", "4c", 0.2501, 0.2652, 0.7413]], "relaxed_in": "r²SCAN", "starting_structure": "a calculated one from the Open Quantum Materials Database", "slab": {"atoms": 40, "thickness_A": 24.0, "surface_cell": {"a": 5.37, "b": 6.51, "gamma": 114.3}}}, "values": {"mean_surface_energy_J_per_m2": 0.56, "ionisation_energy_eV": [5.72, 5.29], "electron_affinity_eV": [3.7, 3.27], "ionisation_energy_hse06_eV": [6.41, 5.99], "electron_affinity_hse06_eV": [3.55, 3.14], "empty_surface_states_below_conduction_bottom_eV": 0.1, "mean_tensile_surface_stress_averaged_over_directions_N_per_m": 0.1, "outer_atoms_move_out_from_slab_middle_A": [{"S": -0.05}, {"Cu": -0.94}]}, "ground_state": {"method": "r²SCAN", "program": "dft", "energy_above_hull_meV_per_atom": 5, "magnetic_order": "none"}, "notes_on_the_results": {"notes": ["Relaxing moves Cu atoms by up to 1.1 Å, so the values are of a face that has rearranged, and may no longer end as it was cut."]}, "run_times": {"this_property": ["The learned potential PET-OMat, first guess at the structure, which DFT may not use (8 atoms): 10 s on 4 vCPUs (Intel Xeon).", "The learned potential PET-OMat, screening and relaxations of candidate slabs, 3 runs (at most 128 atoms): from 56 s (1 face) to 3.5 min (15 faces) on 16 vCPUs, summing to 5.3 min.", "r²SCAN single point, 10 runs (16 k-points, cell with vacuum): from 18 s (24 atoms) to 29 s (40 atoms) on 16 vCPUs (AMD EPYC), summing to 4.3 min.", "r²SCAN single point, 9 runs: from 6 s (8 atoms, 96 k-points) to 68 s (24 atoms, 16 k-points, cell with vacuum) on 4 vCPUs, summing to 3.8 min.", "r²SCAN relaxation in a fixed cell (24 atoms, 9 k-points, cell with vacuum, 5 steps): 31 s on 4 vCPUs (AMD EPYC 9R45).", "r²SCAN relaxation in a fixed cell, 7 runs (9 k-points, cell with vacuum): from 18 s to 30 s (both of those: 24 atoms, 5 steps) on 16 vCPUs, summing to 2.8 min.", "r²SCAN single point with band energies, 4 runs (40 atoms, 16 k-points, bands at 29 k-points, cell with vacuum): 56 to 83 s each on 16 vCPUs (AMD EPYC), summing to 4.5 min.", "r²SCAN single point with band energies, 2 runs (8 atoms, bands at 1 k-point): 9 s (48 k-points) and 10 s (60 k-points) on 4 vCPUs (AMD EPYC).", "HSE06 single point with band energies (8 atoms, 60 k-points, bands at 2 k-points): 20 s on 16 vCPUs (AMD EPYC).", "HSE06 single point, 4 runs (24 atoms, 6 k-points, cell with vacuum): 3.2 to 4.4 min each on 16 vCPUs (AMD EPYC), summing to 16 min.", "Together these used 9.2 vCPU-hours.", "These runs were for 4 cuts of its faces together."]}}